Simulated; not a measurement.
{"formula": "GaAlO3", "space_group": "C2/m", "property": "self-trapping of a carrier as a small polaron", "of": {"carrier": "electron"}, "method": {"name": "r²SCAN supercell at one k-point, searched from several distortions in PBEsol, with the carrier's self-interaction avoided by taking its energy from an orbital of the distorted, neutral cell and its forces from a run with a twentieth of it, and corrected for the cell's size", "program": "VASP 6.6.1, with our DFT code for the permittivities, and pydefect 0.10.1 for the correction", "known_error": "In 34 cases in oxides and halides, of which only three were free holes, it agreed with measurement on whether a carrier traps itself."}, "notes": ["A starting distortion around a single atom was calculated for Ga, and for no other element.", "The remaining notes are on the crystal's structure and ground state.", "The gap in r²SCAN is typically 20 to 30% too narrow, by our tests."], "structure": {"cell": {"a": 12.003, "b": 2.954, "c": 5.724, "beta": 104.26}, "sites": [["Ga", "4i", 0.0915, 0, 0.2969], ["Al", "4i", 0.3399, 0, 0.1816], ["O", "4i", 0.1651, 0, 0.6174], ["O", "4i", 0.1751, 0, 0.0611], ["O", "4i", 0.4988, 0, 0.2409]], "relaxed_in": "r²SCAN", "starting_structure": "an ordered model of a disordered alloy, made by putting other elements into a structure from the Materials Project or the Crystallography Open Database and relaxing it with the learned potential PET-OMat"}, "values": {"trapping_energy_eV": 0.0}, "ground_state": {"method": "r²SCAN", "program": "our DFT code", "energy_above_hull_meV_per_atom": 2, "magnetic_order": "none"}, "notes_on_the_results": {"notes": ["The supercell has 100 atoms, and its images lie 10.3 Å apart. In that cell, at one mean-value k-point, away from Γ, VASP relaxed two starting distortions with PBEsol, in which none bound the electron, and then the likeliest of them with r²SCAN. In r²SCAN, at that k-point, the undistorted cell's lowest empty orbital is 55% on O, 35% on Ga and 10% on Al, counting only what lies within spheres about the atoms, which would miss much of it if it is s-like. The electron's level is the energy of the lowest empty orbital of the distorted, neutral cell.", "A localised electron is only metastable, and costs 0.41 eV more than a free one at the conduction-band bottom. So the trapping energy is given as 0. Its level lies 1.42 eV below that edge, and the distortion costs 1.83 eV.", "The carrier is shared by two Ga, which close from 2.95 to 2.57 Å and hold 22% of its orbital each.", "These energies already include pydefect's correction for the cell's small size, mostly for the ions' polarisation beyond it. It lowers the electron's energy by 0.39 eV and deepens its level by 0.78 eV, but those parts depend on the supercell, and only the totals belong to the crystal. The correction uses a high-frequency permittivity of 3.3 to 3.4 by axis, and a static permittivity of 8.4 to 11.1 by axis."]}, "run_times": {"this_property": ["Our DFT code, r²SCAN single point (10 atoms, 96 k-points): 6 s on 4 vCPUs (AMD EPYC).", "Our DFT code, r²SCAN DFPT Γ-point phonons, permittivity and Born charges with their ground state (10 atoms, 96 k-points, further k-points of its own for the field's response): 14 s on 16 vCPUs (AMD EPYC).", "pydefect, finite-size charge corrections: 4 s on 4 vCPUs (AMD EPYC)."]}}